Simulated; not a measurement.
{"material": "Fm-3m VH₂(111) on Fd-3m MgCu₂(111)", "family": "joints between two conductors", "design": {"substrate": "MgCu2", "film": "VH2", "fit": 1}, "method": "One abrupt interface between two stoichiometric slabs in vacuum, at 0 K, with the film strained to the substrate. Indices are on the axes of each space group's standard setting. Each crystal was relaxed beforehand in r²SCAN+rVV10 in VASP. The learned potential PET-MAD ranked its faces and endings, and with D3 chose the arrangement, and but for magnetic metals and some other magnets set the film's thinning and inner displacements and each slab's far face, which DFT holds as they are. r²SCAN+rVV10 in our DFT code (PAW, 480 eV, dipole correction) relaxed up to 6 Å on each side of the interface, and the same atoms of each slab alone, for up to three pairs of endings. The values are those of the pair with the highest work of separation less the cost of its two cuts, which is the potential's less what the bare slabs gain in DFT.", "check_against_measurements": {"summary": "The works were compared with published values for 30 pairs. The 6 pairs of solid elements, whose values rest on estimated surface energies, were 0.27 J/m² off (root mean square), but the 24 of a metal on a carbide, nitride or boride, mostly measured as liquid drops and then raised by 28% (the median by which the solid metals' calculated surface energies exceed their liquids' measured surface tensions), were 1.3 J/m² too high on average, and their differences hardly beat predicting none (1.15 against 1.26 J/m²). The work functions of 41 faces, nearly all of elements, were 0.31 eV off, and 0.11 eV too low on average. Works between other compounds, and the distance, are unchecked. About a fifth of the library was added after this comparison: most of its magnets, ordered alloys and semimetals, every crystal of over 24 atoms, and those with Pr, Nd or a noble gas.", "properties": {"work of separation": {"bar": "missed, with an error in a change of 1.18 J/m², against a bar of 0.45 and 1.44 for predicting no change", "least_change_taken_as_resolved": "1.45 J/m²"}, "contact potential": {"bar": "missed, with an error in a change of 0.41 eV, against a bar of 0.30 and 0.82 for predicting no change", "least_change_taken_as_resolved": "0.45 eV"}}}, "warnings": ["VH₂ is taken to have no magnetic order, and so has no spin here, whether or not r²SCAN would give it a moment.", "Nothing tests how far the two crystals would react in time, or whether this interface could be grown. Other faces, endings or oxygen contents can give very different values."], "substrate": {"formula": "MgCu2", "space_group": "Fd-3m", "lattice_lengths_A": [6.94, 6.94, 6.94], "face": "(111)", "cells_in_the_ending": 1, "outer_planes_before_relaxing": "Cu₃, Mg at 1.5 Å, Cu at 2.0 Å, Mg at 2.5 Å", "on_the_relaxed_bare_face": "each element's outermost atom lies at a depth of 0.0 Å for Cu and 1.3 Å for Mg", "bare_work_function_eV": 4.51}, "film": {"formula": "VH2", "space_group": "Fm-3m", "lattice_lengths_A": [4.182, 4.182, 4.182], "face": "(111)", "cells_in_the_ending": 1, "outer_planes_before_relaxing": "H, V at 0.6 Å, H at 1.2 Å, H at 2.4 Å", "on_the_relaxed_bare_face": "each element's outermost atom lies at a depth of 0.0 Å for H and 0.9 Å for V", "note": "The lattice lengths are the unstrained crystal's, and the bare levels the strained film's.", "bare_work_function_eV": 4.58}, "fit": "3 cells of VH₂(111) on 1 of MgCu₂(111), with [11-2] along [10-1], in 20.9 Å² and 54 atoms; the film is strained by −4.2% and −4.2% in the plane and +2.6% along its normal", "values": {"work_of_separation_J_per_m2": 2.41, "shortest_distance_across_A": 1.71, "contact_potential_eV": 0.07}, "standard_errors": {}, "definitions": {"work_of_separation_J_per_m2": "The energy to part the interface into two relaxed slabs, with the film still strained.", "shortest_distance_across_A": "The shortest distance between an atom of the substrate and one of the film.", "contact_potential_eV": "The film's work function less the substrate's, on the bare faces that join."}, "search": ["the learned potential PET-MAD, with D3's dispersion, relaxed 30 placings of 3 pairs of endings, and has a work of separation of 2.85 J/m² for this one", "MgCu₂ ends, before relaxing and in one cell of its face, in Cu₃, Mg at 1.5 Å, Cu at 2.0 Å, Mg at 2.5 Å", "VH₂ ends, before relaxing and in one cell of its face, in H, V at 0.6 Å, H at 1.2 Å, H at 2.4 Å"], "other_endings": ["in the same DFT with MgCu₂ ending in Mg, Cu at 0.5 Å, Mg at 1.0 Å, Cu₃ at 2.5 Å, which ranks 0.48 J/m² behind: contact potential +0.56 eV and work of separation 1.94 J/m², with a bare work function of 4.02 eV for MgCu₂ and H–Mg nearest across (its joined cell's furthest atom, of Mg, moved 0.36 Å)", "in the same DFT with MgCu₂ ending in Mg, Cu₃ at 1.5 Å, which ranks 1.51 J/m² behind: contact potential +1.30 eV and work of separation 1.00 J/m², with a bare work function of 3.28 eV for MgCu₂ and H–Mg nearest across (its joined cell's furthest atom, of Mg, moved 0.41 Å)"], "bonding": "shortest distance across 1.71 Å (H–Cu, the film's atom first); contacts within 1.17 times their covalent radii and 0.7 Å of both atoms' shortest: H–Cu 14.4 per nm² at 1.71–1.72 Å", "structure": {"cell_A": [[4.907, 0.0, 0.0], [-2.454, 4.25, 0.0], [0.0, 0.0, 34.56]], "symbols": "Mg Cu Mg Cu Cu Cu Mg Cu Mg Cu Cu Cu Mg Cu Mg Cu Cu Cu H V H H V H H V H H V H H V H H V H H V H H V H H V H H V H H V H H V H", "substrate_atoms": 18, "positions_from_the_learned_potential_A": [[2.45, 4.25, 6.9], [-0.0, 2.83, 7.32], [2.45, 1.42, 7.83], [-1.23, 3.54, 9.31], [1.22, 3.54, 9.31], [-0.0, 1.42, 9.31], [2.45, 1.42, 10.83], [2.45, 4.25, 11.3], [-0.0, 2.83, 11.78], [3.69, 0.71, 13.28], [1.23, 0.71, 13.28], [2.46, 2.84, 13.28], [0.0, 2.83, 14.79], [2.45, 1.42, 15.24], [-2.45, 4.25, 15.86], [1.25, 2.16, 17.19], [-1.19, 2.09, 17.19], [-0.03, 4.24, 17.19], [4.09, 1.41, 27.66], [0.0, 2.83, 26.8], [3.27, 2.83, 26.18], [-0.0, 2.84, 25.04], [-1.64, 2.84, 24.36], [-0.82, 1.42, 23.7], [3.27, 2.83, 22.57], [4.09, 1.41, 21.9], [-0.0, 2.84, 21.28], [4.12, 1.37, 20.1], [-0.0, 2.83, 19.5], [-1.59, 2.76, 18.72], [1.64, 2.83, 27.66], [2.45, 4.25, 26.8], [0.82, 4.25, 26.18], [-0.0, 0.01, 25.04], [3.27, 0.01, 24.36], [1.63, 2.84, 23.7], [3.26, 0.0, 22.57], [1.64, 2.85, 21.9], [4.9, 0.0, 21.19], [1.66, 2.88, 20.1], [2.45, 4.25, 19.22], [0.74, 4.24, 18.72], [-0.82, 4.25, 27.66], [2.45, 1.42, 26.8], [0.82, 1.42, 26.18], [2.45, 1.42, 25.04], [0.81, 1.42, 24.36], [1.63, 0.01, 23.7], [0.82, 1.43, 22.57], [1.61, 0.0, 21.9], [2.45, 1.42, 21.28], [-0.88, 4.24, 20.1], [2.45, 1.41, 19.51], [0.86, 1.49, 18.72]], "relaxed_positions_A": [[2.45, 4.25, 6.9], [-0.0, 2.83, 7.32], [2.45, 1.42, 7.83], [-1.23, 3.54, 9.31], [1.22, 3.54, 9.31], [-0.0, 1.42, 9.31], [2.45, 1.42, 10.83], [2.45, 4.25, 11.3], [0.0, 2.83, 11.78], [3.69, 0.7, 13.28], [1.23, 0.7, 13.28], [2.46, 2.83, 13.28], [0.01, 2.83, 14.79], [2.46, 1.42, 15.25], [-2.45, 4.25, 15.86], [1.22, 2.12, 17.2], [-1.22, 2.13, 17.21], [0.01, 4.24, 17.2], [4.09, 1.41, 27.78], [0.0, 2.83, 26.93], [3.27, 2.83, 26.3], [0.0, 2.84, 25.16], [-1.64, 2.84, 24.48], [-0.82, 1.42, 23.83], [3.27, 2.83, 22.68], [4.09, 1.41, 22.01], [-0.0, 2.84, 21.34], [4.1, 1.39, 20.18], [-0.01, 2.83, 19.54], [-1.62, 2.8, 18.74], [1.64, 2.83, 27.78], [2.46, 4.25, 26.93], [0.82, 4.25, 26.3], [0.0, 0.0, 25.16], [3.27, 0.01, 24.48], [1.64, 2.84, 23.83], [3.26, 0.0, 22.68], [1.64, 2.84, 22.01], [4.9, 0.0, 21.29], [1.64, 2.85, 20.18], [2.45, 4.25, 19.42], [0.77, 4.25, 18.74], [-0.81, 4.24, 27.78], [2.46, 1.41, 26.93], [0.82, 1.41, 26.3], [2.45, 1.42, 25.16], [0.82, 1.42, 24.48], [1.64, 0.0, 23.83], [0.82, 1.42, 22.68], [1.63, 0.0, 22.01], [2.45, 1.42, 21.34], [-0.85, 4.24, 20.18], [2.45, 1.41, 19.55], [0.84, 1.45, 18.73]], "largest_force_eV_per_A": 0.026}, "run_times": ["structure search with the learned potential PET-MAD and D3 (54 atoms): 121 s on 16 vCPUs (AMD EPYC).", "r²SCAN+rVV10 relaxation of a slab in our DFT code, 7 runs (18 to 54 atoms): 23 to 108 s each on 16 vCPUs (AMD EPYC, Intel Xeon).", "r²SCAN+rVV10 single point of a slab in our DFT code, 7 runs (18 to 54 atoms): 15 to 90 s each on 16 vCPUs (AMD EPYC, Intel Xeon)."]}